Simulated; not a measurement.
{"formula": "HgTe", "space_group": "P3_221", "property": "band gap", "method": {"name": "HSE06, without phonons or spin–orbit coupling, but for the values that name the coupling", "program": "dft"}, "notes": ["HSE06's band edges were sought on its k-mesh, at points where the ground state's bands lie at or near their edges, and where its own levels pointed to a narrower gap. So a place that symmetry doesn't fix is usually taken from those bands, and is only rough.", "The change that spin–orbit coupling makes to the gap is from HSE06 made self-consistent with it.", "Coordinates of k are in the reciprocal axes of the conventional cell."], "structure": {"cell": {"a": 4.558, "c": 10.285}, "sites": [["Hg", "3a", 0.3372, 0, "2/3"], ["Te", "3b", 0.4695, 0, "1/6"]], "relaxed_in": "r²SCAN+rVV10", "starting_structure": "a calculated one from the Materials Project"}, "values": {"band_gap_eV": 0.96, "gap_type": "indirect", "valence_top_at": "A", "conduction_bottom_at": "Γ", "least_direct_gap_eV": 1.19, "least_direct_gap_at": "near k = (0, 0, 0.06)", "band_gap_with_spin_orbit_eV": 0.91, "least_direct_gap_with_spin_orbit_eV": 0.95}, "measured": ["Measured on HgTe (F-43m): band gap 0 eV (a semimetal, at an unstated temperature).", "Measured on HgTe (zincblende, F-43m): band gap 0.0 eV (298 K, zero-gap, direct).", "Measured on HgTe (F-43m): band gap 0.0 eV (300 K)."], "ground_state": {"method": "r²SCAN+rVV10", "program": "dft", "energy_above_hull_meV_per_atom": 9, "band_gap_eV": 0.69, "band_gap_with_spin_orbit_eV": 0.65, "magnetic_order": "none"}, "notes_on_the_results": {"notes": ["The remaining notes are on the crystal's structure and ground state.", "The crystal lies 9 meV per atom above another structure of this formula, a measured one (COD 1537778) in space group F-43m."], "on_the_method": {"known_error": "In our tests on 27 semiconductors to which it gave under 1 eV, HSE06 missed the measured gap by 0.2 eV on average."}}, "run_times": {"this_property": ["HSE06 single point with band energies, 2 runs (6 atoms): 15 s (36 k-points, bands at 2 k-points) and 65 s (108 k-points, bands at 4 k-points) on 16 vCPUs (AMD EPYC).", "HSE06+SOC single point with band energies (6 atoms, 36 k-points, bands at 2 k-points): 78 s on 16 vCPUs (AMD EPYC).", "Together these used 42 vCPU-minutes."]}}